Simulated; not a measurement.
{"formula": "BaSrGa4O8", "space_group": "Imm2", "property": "relaxed structure and formation energy", "method": {"name": "r²SCAN", "program": "dft", "known_error": "On oxides and halides in our tests, it missed measured formation enthalpies by 0.07 eV per atom and volumes by 1% on average. Its competing phases and elements may have used one too. Put on one zero, their energies agreed within 0.13 meV per atom in nine of ten, but about one magnetic run in fifty ended in another state."}, "notes": ["A learned potential took the relaxation's first steps, and DFT finished it. No distortion of lower symmetry was looked for, except any that an order of spins or orbitals brings, so the crystal may be unstable against one.", "The hull is built from a list of measured and predicted phases of these elements, in the same method. Most of those were relaxed by a learned potential and then loosely by DFT, which in a few left the potential's cell as it was.", "A label such as O1 counts that element's sites, in the structure's order.", "The formation energy is relative to bcc Ba, fcc Sr (ferromagnetic in r²SCAN, unlike the real metal; the moments lower that metal by about 8 meV per Sr atom), α-Ga and O₂ molecules.", "Our list of phases has no other structure of this formula, so none was compared.", "The gap in r²SCAN is typically 20 to 30% too narrow, by our tests."], "structure": {"cell": {"a": 8.446, "b": 9.281, "c": 5.239}, "sites": [["Ba", "2a", 0, 0, 0], ["Sr", "2b", 0, 0.5, 0.4354], ["Ga", "8e", 0.2068, 0.3324, 0.9613], ["O", "4c", 0.2026, 0, 0.5822], ["O", "4d", 0, 0.3223, 0.0701], ["O", "8e", 0.2131, 0.3319, 0.6098]], "relaxed_in": "r²SCAN", "before_relaxation": {"source": "a calculated one, made by putting other elements into a structure from the Materials Project or the Crystallography Open Database and relaxing it with the learned potential PET-OMat", "space_group": "Imm2", "cell": {"a": 8.53, "b": 9.421, "c": 5.323}, "sites": [["Ba", "2a", 0, 0, 0], ["Sr", "2b", 0, 0.5, 0.4376], ["Ga", "8e", 0.2069, 0.3325, 0.9655], ["O", "4c", 0.2023, 0, 0.5868], ["O", "4d", 0, 0.3222, 0.077], ["O", "8e", 0.213, 0.3322, 0.6141]]}}, "values": {"formation_energy_eV_per_atom": -2.466, "energy_above_hull_meV_per_atom": 0, "cohesive_energy_eV_per_atom": 5.17, "band_gap_eV": 3.86, "gap_is_direct": true, "least_direct_gap_eV": 3.86, "density_g_per_cm3": 5.11, "volume_Å3_per_atom": 14.67, "magnetic_order": "none", "dimensions_of_bonding": 3, "is_polar": true, "nearest_neighbours_Å": {"Ga–O": 1.84, "Sr–O": 2.53, "Ba–O": 2.78}, "neighbours": {"Ba": "10 O (8 at 2.78 to 3.01 and 2 at 3.50 Å) [4 more O at 4.11 Å]", "Sr": "8 O (2 at 2.53, 4 at 2.55 and 2 at 3.12 Å) [2 more O at 3.71 Å]", "Ga": "4 O (3 at 1.84 and 1 at 1.85 Å) [GaO₄ tetrahedron, angles 100 to 114°]", "O1": "2 Ga at 1.85 Å (115° apart), 2 Ba at 2.78 and 3.50 Å and 1 Sr at 3.12 Å", "O2": "2 Ga at 1.84 Å (143° apart), 1 Sr at 2.53 Å and 1 Ba at 3.01 Å", "O3": "2 Ga at 1.84 Å (116° apart), 1 Sr at 2.55 Å and 1 Ba at 2.94 Å"}, "shortest_distances_of_other_pairs_Å": {"Ga–Ga": 3.11, "Sr–Ga": 3.41, "Ba–Ga": 3.55}, "lowest_mixture_of_other_formulas": [{"formula": "BaGa2O4", "space_group": "Cmc2_1", "share_of_atoms": 0.5, "formation_energy_eV_per_atom": -2.454, "structure_is_by_analogy": true}, {"formula": "SrGa2O4", "space_group": "P2_1/c", "share_of_atoms": 0.5, "formation_energy_eV_per_atom": -2.46, "structure_is_from": "the Materials Project"}], "energy_above_that_mixture_meV_per_atom": -9}, "notes_on_the_results": {"notes": ["Through its 10 O, Ba shares faces with 2 Sr, edges with 2 Ba and 8 Ga, and corners with 4 Sr and 4 Ga. Through its 8 O, Sr shares faces with 2 Ba, edges with 4 Ga, and corners with 4 Ba and 8 Ga. Through its 4 O, Ga shares edges with 2 Ba and 1 Sr, and corners with 1 Ba, 2 Sr and 4 Ga (Ga–O–Ga 115 to 143°).", "The relaxed crystal is itself among the listed phases, one from OQMD.", "No moments survive from a start with parallel spins.", "The band gap is direct, at Γ."]}, "run_times": {"relaxation_and_ground_state": ["The learned potential PET-MAD, first guess at the structure, which DFT may not use (14 atoms): 13 s on 4 vCPUs (AMD EPYC).", "r²SCAN single point, 2 runs (14 atoms): 17 s (45 k-points, spin-polarised) and 24 s (180 k-points) on 4 vCPUs (AMD EPYC).", "r²SCAN relaxation (14 atoms, 45 k-points, 4 steps): 15 s on 4 vCPUs (AMD EPYC).", "r²SCAN single point with band energies, 2 runs (14 atoms, 45 k-points): 10 s (bands at 4 k-points) and 26 s (bands at 71 k-points) on 4 vCPUs (AMD EPYC).", "Together these used 7.0 vCPU-minutes."]}}